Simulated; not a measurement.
{"formula": "TlZnInCl6", "space_group": "P312", "property": "relaxed structure and formation energy", "method": {"name": "r²SCAN+rVV10", "program": "our DFT code"}, "notes": ["A learned potential took the relaxation's first steps, and DFT finished it. No distortion of lower symmetry was looked for, except any that an order of spins or orbitals brings, so the crystal may be unstable against one.", "The values with spin–orbit coupling rest on a further run, with no atom moved. All the others leave it out. In our tests on six compounds, our DFT code and VASP differed by 0.01 eV per atom on average in the coupling's effect on the formation energy.", "The hull is built from a list of measured and predicted phases of these elements, in the same method. Most of those were relaxed by a learned potential and then loosely by DFT, which in a few left the potential's cell as it was.", "Without spin–orbit coupling, which lowers free atoms of Tl, Pb, Bi and Po, the cohesive energy is too high.", "The formation energy is relative to hcp Tl, hcp Zn, fcc In and Cl₂ molecules.", "Our list of phases has no other structure of this formula, so none was compared.", "Without spin–orbit coupling, the gap in r²SCAN+rVV10 of a halide of Tl or Pb is typically about 10% too narrow.", "With spin–orbit coupling a gap in r²SCAN+rVV10 is usually too narrow, so it needn't be nearer the real one than the gap without."], "structure": {"cell": {"a": 6.445, "c": 6.986}, "sites": [["Tl", "1a", 0, 0, 0], ["Zn", "1d", "1/3", "2/3", 0.5], ["In", "1f", "2/3", "1/3", 0.5], ["Cl", "6l", 0.0078, 0.3734, 0.7046]], "relaxed_in": "r²SCAN+rVV10", "before_relaxation": {"source": "a calculated one from the Alexandria database", "space_group": "P312", "cell": {"a": 6.577, "c": 7.152}, "sites": [["Tl", "1a", 0, 0, 0], ["Zn", "1d", "1/3", "2/3", 0.5], ["In", "1f", "2/3", "1/3", 0.5], ["Cl", "6l", 0.007, 0.3759, 0.7017]]}}, "values": {"formation_energy_eV_per_atom": -1.384, "energy_above_hull_meV_per_atom": 27, "cohesive_energy_eV_per_atom": 3.0, "band_gap_eV": 3.6, "gap_is_direct": false, "least_direct_gap_eV": 3.64, "density_g_per_cm3": 3.95, "volume_Å3_per_atom": 27.93, "magnetic_order": "none", "formation_energy_with_spin_orbit_eV_per_atom": -1.362, "band_gap_with_spin_orbit_eV": 3.46, "least_direct_gap_with_spin_orbit_eV": 3.51, "dimensions_of_bonding": 3, "is_polar": false, "nearest_neighbours_Å": {"Zn–Cl": 2.46, "In–Cl": 2.53, "Tl–Cl": 3.15}, "neighbours": {"Tl": "6 Cl at 3.15 Å [TlCl₆ octahedron, angles 82 to 99°]", "Zn": "6 Cl at 2.46 Å [ZnCl₆ octahedron, angles 85 to 97°]", "In": "6 Cl at 2.53 Å [InCl₆ octahedron, angles 82 to 97°]", "Cl": "1 Zn at 2.46 Å, 1 In at 2.53 Å (Zn–Cl–In 97°) and 1 Tl at 3.15 Å"}, "shortest_distances_of_other_pairs_Å": {"Zn–In": 3.72}, "lowest_mixture_of_other_formulas": [{"formula": "Tl3InCl6", "space_group": "P4_2/m", "share_of_atoms": 0.37, "formation_energy_eV_per_atom": -1.358, "structure_is_by_analogy": true}, {"formula": "ZnCl2", "space_group": "P4_2/nmc", "share_of_atoms": 0.333, "formation_energy_eV_per_atom": -1.424, "structure_is_from": "the Materials Project"}, {"formula": "InCl3", "space_group": "C2/m", "share_of_atoms": 0.296, "formation_energy_eV_per_atom": -1.461, "structure_is_by_analogy": true}], "energy_above_that_mixture_meV_per_atom": 27}, "notes_on_the_results": {"notes": ["Through its 6 Cl, Tl shares corners with 6 Zn and 6 In. Through its 6 Cl, Zn shares edges with 3 In, and corners with 6 Tl. Through its 6 Cl, In shares edges with 3 Zn, and corners with 6 Tl.", "No moments survive from a start with parallel spins.", "The band gap is indirect, from a point near k = (0.64, −0.32, 0.19) to a point near k = (0.65, −0.32, 0.33). At their nearest, the two edges' k-points lie 0.13 Å⁻¹ apart. The least direct gap lies at a point near k = (0.67, −0.33, 0.22). Here k is in the reciprocal axes of the conventional cell."], "on_the_method": {"known_error": "On compounds with a large volume per atom in our tests, it missed measured formation enthalpies by 0.06 eV per atom and volumes by 1.7% on average. Its competing phases and elements may have used any of our builds. Put on one zero, their energies agreed within 0.13 meV per atom in nine of ten, but about one magnetic run in fifty ended in another state."}}, "run_times": {"relaxation_and_ground_state": ["The learned potential PET-MAD, first guess at the structure, which DFT may not use (9 atoms): 10 s on 4 vCPUs (AMD EPYC).", "Our DFT code, r²SCAN+rVV10 single point, 2 runs (9 atoms): 8 s (3×3×3 k-mesh) and 17 s (4×4×4 k-mesh, spin-polarised) on 4 vCPUs (Intel Xeon).", "Our DFT code, r²SCAN+rVV10 relaxation (9 atoms, 4×4×4 k-mesh, 7 steps): 24 s on 4 vCPUs (Intel Xeon).", "Our DFT code, r²SCAN+rVV10 relaxation (9 atoms, 192 k-points, 2 steps): 9 s on 16 vCPUs (Intel Xeon).", "Our DFT code, r²SCAN+rVV10 single point with band energies, 3 runs (9 atoms, 4×4×4 k-mesh): from 19 s (bands at 36 k-points) to 21 s (bands at 55 k-points) on 4 vCPUs (Intel Xeon), summing to 60 s.", "Our DFT code, r²SCAN+rVV10+SOC single point with band energies, 2 runs (9 atoms, 3×3×3 k-mesh): 8 s (with a search for the band edges over many further k-points) and 9 s (bands at 11 k-points) on 16 vCPUs (Intel Xeon).", "Together these used 15 vCPU-minutes."]}}